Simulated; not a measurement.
{"formula": "BaMnP2O7", "space_group": "P-1", "property": "altermagnetism and spin splitting", "method": {"name": "r²SCAN+U (U = 1.7 eV on Mn)", "program": "dft", "known_error": "Its classing of a given order agreed with a second analysis for all 137 antiferromagnets in our tests, so it is as sure as the calculated order and structure."}, "notes": ["In the calculated order, spins are opposed in all of the Mn–Mn pairs at 3.38 Å and in none at 4.21 Å. The real crystal's pattern can be another.", "The remaining notes are on the crystal's structure and ground state.", "In our tests on oxides of divalent Mn or Ni, the gap in r²SCAN with a U was mostly too narrow, by up to 1.8 eV.", "r²SCAN+U can choose the wrong magnetic order, or give one to a crystal that really has none."], "structure": {"cell": {"a": 5.475, "b": 7.21, "c": 7.609, "alpha": 102.42, "beta": 90.58, "gamma": 93.63}, "sites": [["Ba", "2i", 0.2224, 0.2712, 0.4342], ["Mn", "2i", 0.2057, 0.1224, 0.8971], ["P", "2i", 0.2856, 0.6766, 0.9025], ["P", "2i", 0.2871, 0.7681, 0.2929], ["O", "2i", 0.0656, 0.8899, 0.3059], ["O", "2i", 0.0944, 0.8268, 0.9013], ["O", "2i", 0.2274, 0.4945, 0.7692], ["O", "2i", 0.2667, 0.6245, 0.0988], ["O", "2i", 0.2797, 0.6483, 0.4333], ["O", "2i", 0.4577, 0.2304, 0.1074], ["O", "2i", 0.4742, 0.1089, 0.698]], "relaxed_in": "r²SCAN+U (U = 1.7 eV on Mn)", "starting_structure": "a calculated one from the Materials Project"}, "values": {"is_altermagnet": false, "largest_spin_moment_within_a_sphere_μB": 4.19}, "ground_state": {"method": "r²SCAN+U", "program": "dft", "energy_above_hull_meV_per_atom": 0, "magnetic_order": "antiferromagnetic"}, "notes_on_the_results": {"notes": ["It isn't an altermagnet, since a translation takes one spin's atoms to the other's, which makes the two spins' bands the same at every k-point. None of the orders that were searched is one."]}}